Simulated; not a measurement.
{"material": "amorphous Si₆₄Al₂₀Ti₁₆ oxide", "nominal_atomic_percent": {"Al": 6.9, "O": 65.52, "Si": 22.07, "Ti": 5.52}, "how_its_cells_were_made": "The learned potential PET-MAD-S 1.6 cooled 6 melts of about 100 atoms (starting temperature 3800 to 4300 K) at 84 to 96 K/ps, with its pressure corrected to DFT's, to 45% of their starting temperature, and then to 300 K in a few ps. VASP, in r²SCAN+rVV10 without spin, then relaxed each glass's atoms and volume at 0 K. Springs kept the hot anions from pairing. So fast a quench leaves more disorder than a real glass has, and the composition may really crystallise or unmix.", "cell": "Number 2 of 6. One cell's values scatter about the glass's.", "atoms_in_the_cell": {"Al": 8, "O": 66, "Si": 22, "Ti": 5}, "structure": {"method": "A learned potential's quench, last relaxed in r²SCAN+rVV10 by our DFT code.", "cubic_cell_side_angstrom": 10.864, "positions_angstrom": {"Al": [[5.81, 3.66, 3.35], [10.63, 7.16, 4.08], [7.79, 7.5, 5.66], [5.08, 7.18, 9.63], [5.17, 9.62, 7.6], [3.0, 10.25, 5.3], [1.62, 10.7, 0.49], [0.6, 10.31, 3.32]], "O": [[10.7, 8.92, 4.16], [7.11, 0.43, 5.45], [0.15, 0.41, 4.72], [2.52, 6.64, 7.13], [3.62, 3.05, 8.92], [2.33, 9.71, 3.65], [6.97, 4.8, 3.97], [9.05, 10.29, 10.73], [4.61, 7.98, 7.98], [0.6, 0.16, 1.81], [1.62, 9.84, 6.3], [4.76, 1.87, 0.12], [6.53, 0.21, 10.81], [4.06, 4.62, 6.51], [9.84, 8.96, 8.57], [5.19, 6.5, 2.64], [4.49, 10.74, 8.77], [2.57, 0.89, 10.3], [6.87, 2.94, 9.78], [7.34, 2.27, 1.28], [5.57, 2.24, 6.85], [2.39, 3.31, 0.37], [8.93, 2.47, 8.43], [3.46, 1.04, 4.83], [0.06, 7.54, 6.7], [0.77, 9.5, 10.43], [4.62, 3.16, 4.54], [6.8, 5.82, 0.66], [5.31, 5.54, 8.41], [8.5, 7.01, 7.38], [10.65, 0.58, 9.05], [3.16, 10.08, 1.17], [0.28, 2.25, 7.05], [9.11, 1.92, 3.17], [2.15, 5.12, 2.28], [4.85, 8.77, 10.48], [6.91, 9.87, 7.64], [0.75, 5.81, 0.27], [1.17, 6.41, 4.77], [7.76, 10.74, 2.21], [9.03, 6.45, 4.71], [9.35, 4.37, 10.24], [4.27, 7.23, 5.03], [8.11, 6.88, 2.49], [7.7, 4.74, 8.16], [10.52, 6.33, 8.91], [6.7, 8.02, 4.39], [0.0, 6.85, 2.43], [7.26, 8.58, 0.8], [4.37, 6.15, 0.05], [9.18, 6.91, 0.1], [6.43, 1.92, 3.56], [9.23, 4.55, 2.76], [10.43, 3.45, 4.76], [2.39, 7.68, 1.82], [8.7, 9.1, 5.84], [0.36, 3.14, 2.13], [4.62, 8.91, 3.01], [6.84, 7.2, 9.29], [5.17, 4.1, 1.79], [9.32, 0.34, 6.89], [0.59, 4.85, 6.78], [2.06, 3.19, 5.36], [6.43, 6.55, 6.5], [2.75, 2.58, 2.83], [4.63, 10.23, 6.02]], "Si": [[8.25, 5.62, 3.47], [7.9, 10.36, 6.5], [1.9, 3.57, 1.88], [7.69, 1.43, 2.65], [1.17, 6.32, 6.36], [3.28, 2.34, 10.32], [10.03, 1.47, 7.87], [10.18, 5.79, 10.39], [5.28, 7.63, 3.8], [8.26, 3.69, 9.23], [7.81, 7.05, 0.93], [1.34, 6.41, 1.7], [7.03, 6.24, 8.02], [7.7, 10.1, 0.71], [9.92, 7.47, 7.97], [10.04, 3.24, 3.21], [3.14, 2.57, 4.37], [10.3, 9.99, 9.74], [5.27, 5.63, 1.26], [6.38, 1.91, 0.05], [3.14, 8.99, 2.38], [0.61, 3.44, 5.99]], "Ti": [[4.85, 3.8, 7.79], [4.5, 10.44, 10.48], [10.75, 9.92, 5.82], [4.32, 6.53, 6.72], [5.47, 1.26, 5.4]]}}, "density": {"method": "The volume that VASP's r²SCAN+rVV10 gave after the learned potential's quench.", "known_error": "It was 4% from the measured density (root mean square) in 45 oxide glasses and dense films.", "g_per_cm3": 2.76}, "thermal_conductivity": {"method": "Calculated by the harmonic theory of Allen and Feldman, in r²SCAN+rVV10 without spin, by our plane-wave PAW DFT code. That relaxed the cell's atoms again at its volume, to 0.003 eV/Å, and found its force constants by perturbation theory, at 500 eV and Γ. They were interpolated to 4×4×4 wavevectors, with the long-ranged forces of the Born charges. A mode's diffusivity sums its couplings to the others by the heat flux, and we gave that sum's delta function a Gaussian's standard deviation of 1.4 meV, which is four spacings of the lower half of the modes. The modes have Bose–Einstein statistics, and the structure is frozen at every temperature. Anharmonicity, the long free paths of sound waves, any electrons' heat and a film's interfaces are left out.", "known_error": "It usually reads low, and it failed its check on films. For about 55 bulk oxide glasses at room temperature, it gave a median 0.8 of the measured value, and 0.65 to 1.1 for eight in ten. About a quarter of those were measured as diffusivities, which we multiplied by our own heat capacities. For 19 oxide and nitride films the median was 0.8 too, but that range was 0.5 to 1.6, and it predicted the changes between one laboratory's films no better than assuming none. In–Zn and In–Ga–Zn oxides read 0.45 to 0.75, and no oxide of Hf or Zr could be checked. Other temperatures are nearly unchecked, and the cold values can be much lower still, as Si₃N₄'s was at 100 K.", "at_300_k_w_per_m_k": 1.01, "along_x_y_and_z_at_300_k_w_per_m_k": [1.02, 1.07, 0.946], "by_temperature_w_per_m_k": {"100 K": 0.478, "150 K": 0.683, "200 K": 0.829, "250 K": 0.935, "300 K": 1.01, "400 K": 1.12, "500 K": 1.19, "600 K": 1.23}}, "dielectric_response": {"method": "Perturbation theory in r²SCAN+rVV10 by our DFT code, on a shifted 2×2×2 mesh, with the ions' part from the harmonic modes at Γ. One soft mode can dominate that part in a cell.", "known_error": "These weren't themselves checked against measurements. In 356 oxide cells both constants were a median 2% above those of a method in VASP, whose static constant erred by about 25% against measured oxides. That one was 1.6 to 1.8 times too high for five of nine films with much La or Zr, and only 0.4 to 0.6 of the four highest measured constants, those of Nb₂O₅, SrTa₂O₆, LaLuO₃ and a bismuth borate.", "electronic_dielectric_constant": 2.7, "static_dielectric_constant": 6.06, "mean_born_charges_e": {"Al": 2.74, "O": -1.76, "Si": 3.38, "Ti": 3.9}}, "run_times": ["r²SCAN+rVV10 relaxation, perturbation theory with a field and Allen–Feldman sums in our DFT code (101 atoms): 391 s on 16 vCPUs (AMD EPYC)."]}